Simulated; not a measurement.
{"formula": "TlCr3Se5", "space_group": "C2/m", "property": "effective masses", "method": {"name": "r²SCAN without spin–orbit coupling or phonons, as the bare bands' conductivity masses, averaged over each edge's carriers at 300 K", "program": "The DFT code and BoltzTraP2 26.3.1", "known_error": "We have no test on magnets, whose masses depend strongly on the functional."}, "notes": ["A carrier's mass is the harmonic mean over directions.", "The distance to the next band is the least at one k-point, among the states within 0.1 eV of the edge.", "A density-of-states mass is that of one band with both spins which would hold as many carriers.", "Spin–orbit coupling on its heavy atoms can change the masses markedly.", "The moments are held in their order, which a real crystal may have lost at 300 K. Another order, even of nearly the same energy, can halve or double a heavy mass.", "Coordinates of k are in the reciprocal axes of the conventional cell.", "The remaining notes are on the crystal's structure and ground state.", "With spin–orbit coupling a gap in r²SCAN is usually too narrow, so it needn't be nearer the real one than the gap without.", "r²SCAN can choose the wrong magnetic order, or give one to a crystal that really has none."], "caution": "Some of these results are doubtful; see the notes after them.", "structure": {"cell": {"a": 20.288, "b": 3.691, "c": 12.793, "beta": 122.93}, "sites": [["Tl", "4i", 0.2396, 0, 0.3201], ["Cr", "2a", 0, 0, 0], ["Cr", "2c", 0, 0, 0.5], ["Cr", "4i", 0.3371, 0, 0.1124], ["Cr", "4i", 0.4862, 0, 0.73], ["Se", "4i", 0.0762, 0, 0.8948], ["Se", "4i", 0.0923, 0, 0.4193], ["Se", "4i", 0.2447, 0, 0.8818], ["Se", "4i", 0.4178, 0, 0.8451], ["Se", "4i", 0.4225, 0, 0.3498]], "relaxed_in": "r²SCAN", "starting_structure": "a calculated one from the Materials Project"}, "values": {"electron_mass_mₑ": 1.1, "electron_masses_by_direction_mₑ": {"along b": 0.59, "at 12° from the normal to the bc plane": 1.2, "at 12° from c": 7.3}, "electron_density_of_states_mass_mₑ": 2.0, "effective_density_of_conduction_states_at_300_K_per_cm3": 6.8e+19, "conduction_bottom_at": "near k = (0.13, 0.49, −0.13)", "distance_to_the_next_conduction_band_of_its_spin_eV": 0.05, "distance_to_the_conduction_bottom_of_the_other_spin_eV": 0.08, "hole_mass_mₑ": 3.0, "hole_masses_by_direction_mₑ": {"at 3° from [10−1]": 2.1, "along b": 3.5, "at 24° from the normal to the ab plane": 3.8}, "hole_density_of_states_mass_mₑ": 1.9, "effective_density_of_valence_states_at_300_K_per_cm3": 6.5e+19, "valence_top_at": "zone-boundary point k = (1, 0, −0.5)", "distance_to_the_next_valence_band_of_its_spin_eV": 0.11, "distance_to_the_valence_top_of_the_other_spin_eV": 0.22}, "ground_state": {"method": "r²SCAN", "program": "dft", "energy_above_hull_meV_per_atom": 0, "magnetic_order": "ferrimagnetic", "kind_of_order_is_decided_in_this_method": false}, "notes_on_the_results": {"notes": ["HSE06 puts the valence top at zone-boundary point k = (1, 0, 0), so the holes' masses may differ from these.", "The remaining notes are on the crystal's structure and ground state.", "The magnetic order is undecided, since the lowest states are too close to rank with confidence.", "The gap depends on the order: in r²SCAN and on the same k-points, another state, with a net moment of 9.0 μB per formula unit, has a gap that is 0.39 eV narrower.", "The ground state's band edges weren't searched for again with spin–orbit coupling, so its gap with that may be too wide.", "Without a U, the gap in r²SCAN of a compound with moments on an open d shell can be several times too narrow."]}, "run_times": {"this_property": ["r²SCAN single point with band energies, 7 runs (18 atoms, 120 k-points, spin-polarised): from 28 s (bands at 1 k-point) to 2.8 min (bands at 320 k-points) on 16 vCPUs (AMD EPYC), summing to 9.3 min.", "BoltzTraP2, band interpolation and Boltzmann transport (18 atoms, 15 bands, 575 irreducible k-points): 34 s on 4 vCPUs (AMD EPYC).", "Together these used 2.5 vCPU-hours."]}}